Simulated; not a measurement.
{"formula": "Mg30ZnAlO32", "space_group": "P4/mmm", "property": "electric field gradients and quadrupole couplings", "method": {"name": "r²SCAN", "program": "dft", "known_error": "In our tests on 74 crystals, 83 quadrupole couplings of various elements lay typically 10% from the measured ones, and within 25% four times in five, though small ones can be far off."}, "notes": ["The gradients are for atoms at rest. Vzz is the tensor's principal value of largest size. A coupling is the size of eQVzz/h, for the isotope's tabulated quadrupole moment Q (Stone, IAEA, INDC(NDS)-0833, 2021). A site's number counts its element's sites in the structure's order."], "structure": {"cell": {"a": 8.428, "c": 8.449}, "sites": [["Mg", "1a", 0, 0, 0], ["Mg", "1b", 0, 0, 0.5], ["Mg", "2e", 0, 0.5, 0.5], ["Mg", "2f", 0, 0.5, 0], ["Mg", "4j", 0.2501, 0.2501, 0], ["Mg", "4k", 0.2495, 0.2495, 0.5], ["Mg", "8s", 0.25, 0, 0.2493], ["Mg", "8t", 0.25, 0.5, 0.2487], ["Zn", "1c", 0.5, 0.5, 0], ["Al", "1d", 0.5, 0.5, 0.5], ["O", "2g", 0, 0, 0.2515], ["O", "2h", 0.5, 0.5, 0.2789], ["O", "4i", 0, 0.5, 0.2544], ["O", "4l", 0.2486, 0, 0], ["O", "4m", 0.2515, 0, 0.5], ["O", "4n", 0.2401, 0.5, 0], ["O", "4o", 0.2613, 0.5, 0.5], ["O", "8r", 0.2504, 0.2504, 0.2507]], "relaxed_in": "r²SCAN", "starting_structure": "a calculated one from the Materials Project"}, "values": {"sites": {"Mg1": {"Vzz_1e21_V_per_m2": 0.43, "asymmetry": 0.0, "isotope": "25Mg", "quadrupole_coupling_size_MHz": 2.06, "highest_NQR_line_MHz": 0.617}, "Mg2": {"Vzz_1e21_V_per_m2": -0.32, "asymmetry": 0.0, "isotope": "25Mg", "quadrupole_coupling_size_MHz": 1.55, "highest_NQR_line_MHz": 0.466}, "Mg3": {"Vzz_1e21_V_per_m2": 1.68, "asymmetry": 0.29, "isotope": "25Mg", "quadrupole_coupling_size_MHz": 8.08, "highest_NQR_line_MHz": 2.38}, "Mg4": {"Vzz_1e21_V_per_m2": -1.36, "asymmetry": 0.47, "isotope": "25Mg", "quadrupole_coupling_size_MHz": 6.56, "highest_NQR_line_MHz": 1.89}, "Mg5": {"Vzz_1e21_V_per_m2": -0.21, "asymmetry": 0.64, "isotope": "25Mg", "quadrupole_coupling_size_MHz": 0.988, "highest_NQR_line_MHz": 0.278}, "Mg6": {"Vzz_1e21_V_per_m2": 0.2, "asymmetry": 0.49, "isotope": "25Mg", "quadrupole_coupling_size_MHz": 0.959, "highest_NQR_line_MHz": 0.276}, "Mg7": {"Vzz_1e21_V_per_m2": -0.07, "asymmetry": 0.54, "isotope": "25Mg", "quadrupole_coupling_size_MHz": 0.348, "highest_NQR_line_MHz": 0.099}, "Mg8": {"Vzz_1e21_V_per_m2": 0.4, "asymmetry": 0.12, "isotope": "25Mg", "quadrupole_coupling_size_MHz": 1.94, "highest_NQR_line_MHz": 0.582}, "Zn": {"Vzz_1e21_V_per_m2": 5.37, "asymmetry": 0.0, "isotope": "67Zn", "quadrupole_coupling_size_MHz": 15.8, "highest_NQR_line_MHz": 4.75}, "Al": {"Vzz_1e21_V_per_m2": -2.64, "asymmetry": 0.0, "Vzz_axis": "along c (towards a neighbouring O)", "isotope": "27Al", "quadrupole_coupling_size_MHz": 9.37, "highest_NQR_line_MHz": 2.81}, "O1": {"Vzz_1e21_V_per_m2": 0.01}, "O2": {"Vzz_1e21_V_per_m2": 2.64, "asymmetry": 0.0, "isotope": "17O", "quadrupole_coupling_size_MHz": 1.63, "highest_NQR_line_MHz": 0.49}, "O3": {"Vzz_1e21_V_per_m2": -0.11, "asymmetry": 0.33, "isotope": "17O", "quadrupole_coupling_size_MHz": 0.067, "highest_NQR_line_MHz": 0.02}, "O4": {"Vzz_1e21_V_per_m2": 0.35, "asymmetry": 0.05, "isotope": "17O", "quadrupole_coupling_size_MHz": 0.217, "highest_NQR_line_MHz": 0.065}, "O5": {"Vzz_1e21_V_per_m2": -0.33, "asymmetry": 0.06, "isotope": "17O", "quadrupole_coupling_size_MHz": 0.206, "highest_NQR_line_MHz": 0.062}, "O6": {"Vzz_1e21_V_per_m2": 1.06, "asymmetry": 0.57, "isotope": "17O", "quadrupole_coupling_size_MHz": 0.658, "highest_NQR_line_MHz": 0.187}, "O7": {"Vzz_1e21_V_per_m2": 2.38, "asymmetry": 0.26, "isotope": "17O", "quadrupole_coupling_size_MHz": 1.47, "highest_NQR_line_MHz": 0.436}, "O8": {"Vzz_1e21_V_per_m2": 0.14, "asymmetry": 0.48, "isotope": "17O", "quadrupole_coupling_size_MHz": 0.087, "highest_NQR_line_MHz": 0.025}}}, "ground_state": {"method": "r²SCAN", "program": "dft", "energy_above_hull_meV_per_atom": 58, "magnetic_order": "none"}, "notes_on_the_results": {"notes": ["By Löwdin's projections, Al's p orbital along the axis of Vzz holds 0.50 electrons, and the two across it 0.49 each on average. These counts move charge from anions to cations, so they compare only between sites with like neighbours, and to about 0.03 electron. In our tests an imbalance of under 0.2 electron followed the gradient poorly.", "At Mg1, Mg2, Mg3, Mg4, Mg5, Mg6, Mg7, Mg8, Zn, O1, O2, O3, O4, O5, O6, O7 and O8, a coarser mesh of k-points may change the gradient by up to a quarter, or by 0.04 × 10²¹ V/m² where it is small.", "At O1 the asymmetry comes out as 0.00, and 17O's coupling and highest NQR line as 0.0035 and 0.0011 MHz. Only Vzz is given as a value, and it shows only that the gradient is near zero, since in a metal so small a one may be mostly the k-mesh's noise.", "The remaining notes are on the crystal's structure and ground state.", "The ground state's Fermi level lies about 0.7 eV above a gap of about 4.9 eV, with 1 electron between them for every 64 atoms, and about 0.2 eV below a gap of about 0.7 eV, with 1 hole between them for every 64 atoms."]}, "run_times": {"this_property": ["r²SCAN single point with electric field gradients, 2 runs (64 atoms): 17 s (5×5×5 k-mesh) and 30 s (180 k-points) on 16 vCPUs (Intel Xeon).", "r²SCAN single point (64 atoms, 360 k-points): 92 s on 16 vCPUs (Intel Xeon).", "Together these used 37 vCPU-minutes."]}}